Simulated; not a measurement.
{"title": "Ge in place of Si, by its depth in H-covered Si(001)-2×1, strained by −1.5% in its plane", "sort": "surface segregation", "process": "epitaxy on Si from the vapour, or its doping, pretreatment or contamination", "equation": "Ge (deep) + Si (shallow) → Ge (shallow) + Si (deep)", "surface": "H-covered Si(001)-2×1, strained by −1.5% in its plane: rows of dimers, eight to a cell. Each dangling bond bears H.", "series": [{"series": "surface segregation, as the strain changes (dopant: Ge; crystal: Si; face: (001)-2×1; cover: H)", "what_changes": "the strain", "here": "strained by −1.5% in its plane"}, {"series": "surface segregation, as the cover changes (dopant: Ge; crystal: Si; face: (001)-2×1; strain: strained by −1.5% in its plane)", "what_changes": "the cover", "here": "H"}, {"series": "surface segregation, as the dopant changes (crystal: Si; face: (001)-2×1; cover: H; strain: strained by −1.5% in its plane)", "what_changes": "the dopant", "here": "Ge"}], "method": {"slab": "The slab has 14 atomic layers, and was built, before its strain, at the bulk's r²SCAN+rVV10 lattice constants. Its lowest two layers are held, as is the underside's ending of H. The top's reconstruction and cover were chosen, and weren't tested against others. The dopant was relaxed from the lattice's sites. No other form, such as an interstitial, was searched for. For this record DFT relaxed all but the 64 held atoms of the slab's 272 (GeSi₂₂₃H₄₈), in a periodic cell of 15.14 by 15.14 Å at 90° (2.29 nm²) that is 32.5 Å high.", "dft": "Plane-wave PAW DFT in our DFT code, with a cutoff of 510 eV (around which the plane waves fade out), the single k-point (0.25, 0.25), Gaussian smearing of 0.02 eV and a dipole correction. Structures were converged on r²SCAN+rVV10's own forces, to 0.03 eV/Å unless a doubt says otherwise, by our optimiser, in which a learned potential only chooses the next point. Each energy is then a single point with a search for lower electronic states, magnetic ones included. The values in HSE06-D3(BJ), rev-vdW-DF2, RPBE and ωB97M-V are such single points on r²SCAN+rVV10's structures, and not those methods' own minima or saddles. RPBE has no dispersion term, so can put a state that dispersion binds, as it does a large adsorbed molecule, far too high.", "search": "Each slab was relaxed by DFT from the built lattice, with no search for rebuilt forms, so a lower form may exist."}, "known_errors": ["This sort of step missed our check against measurements. Against 6 measured segregation enthalpies on Si(001) and Ge(001), r²SCAN+rVV10 was off by 0.29 eV on average (53% of their mean size), and too low in 4. On the same structures the error was 0.30 eV (53%) in HSE06-D3(BJ), 0.26 eV (47%) in rev-vdW-DF2, 0.28 eV (51%) in RPBE. Of 9 differences over 0.3 eV between those cases, r²SCAN+rVV10 had the right sign in 8, and was off by 0.39 eV (72%) on average. The references are all one laboratory's, from growth that may not have reached equilibrium, and no compound was checked.", "On our structures, mostly of non-metals, VASP's single points repeated 133 of r²SCAN+rVV10's barriers to 0.008 eV on average (1% of their mean size), and 159 reaction energies to 0.012 eV (1%). A finer k-mesh moved such values by under 0.01 eV on average (under 1%), and by 0.17 eV at most.", "Segregation energies can depend more on the k-mesh than that average, where the dopant gives a carrier. A dopant can also give its carrier to the surface's own states, and its energy then needn't have levelled off by the deep reference's layer.", "Energies are electronic ones, extrapolated to no smearing, with no zero-point, thermal or entropy terms and no spin–orbit coupling. They hold for this slab and coverage, and the slab's size wasn't varied for this case."], "values": [{"quantity": "segregation energy to the top atomic layer", "definition": "The neutral slab's energy with the Ge atom there, less that with it in the ninth atomic layer, so it's negative where the shallower site is favoured. There is one Ge atom to 229 Å² of the face, so neither state is the dilute bulk's. In a covered site the Ge atom starts bonded to that site's H.", "eV": {"r²SCAN+rVV10": 0.08, "HSE06-D3(BJ)": 0.08, "rev-vdW-DF2": 0.07, "RPBE": 0.06, "ωB97M-V": 0.1}, "agreement": "The slab's 4 methods with dispersion agree on the sign, and span 0.03 eV. RPBE, without dispersion, has the same sign as r²SCAN+rVV10."}, {"quantity": "segregation energy to the second atomic layer", "definition": "As for the value before, at this site.", "eV": {"r²SCAN+rVV10": -0.02, "HSE06-D3(BJ)": -0.01, "rev-vdW-DF2": -0.02, "RPBE": -0.02, "ωB97M-V": -0.02}, "agreement": "The slab's 4 methods with dispersion agree on the sign, and span 0.01 eV."}, {"quantity": "segregation energy to the third atomic layer (between the dimer rows)", "definition": "As for the value before, at this site.", "eV": {"r²SCAN+rVV10": -0.02, "HSE06-D3(BJ)": -0.03, "rev-vdW-DF2": -0.03, "RPBE": -0.04, "ωB97M-V": -0.03}, "agreement": "The slab's 4 methods with dispersion agree on the sign, and span 0.01 eV."}, {"quantity": "segregation energy to the third atomic layer (under a dimer row)", "definition": "As for the value before, at this site.", "eV": {"r²SCAN+rVV10": 0.02, "HSE06-D3(BJ)": 0.03, "rev-vdW-DF2": 0.02, "RPBE": 0.02, "ωB97M-V": 0.02}, "agreement": "The slab's 4 methods with dispersion agree on the sign, and span 0.01 eV."}, {"quantity": "segregation energy to the fourth atomic layer (between the dimer rows)", "definition": "As for the value before, at this site.", "eV": {"r²SCAN+rVV10": -0.03, "HSE06-D3(BJ)": -0.03, "rev-vdW-DF2": -0.04, "RPBE": -0.04, "ωB97M-V": -0.03}, "agreement": "The slab's 4 methods with dispersion agree on the sign, and span 0.01 eV."}, {"quantity": "segregation energy to the fourth atomic layer (under a dimer row)", "definition": "As for the value before, at this site.", "eV": {"r²SCAN+rVV10": 0.03, "HSE06-D3(BJ)": 0.04, "rev-vdW-DF2": 0.04, "RPBE": 0.04, "ωB97M-V": 0.03}, "agreement": "The slab's 4 methods with dispersion agree on the sign, and span 0.01 eV."}, {"quantity": "segregation energy to the sixth atomic layer", "definition": "As for the value before, at this site.", "eV": {"r²SCAN+rVV10": 0.0, "HSE06-D3(BJ)": 0.0, "rev-vdW-DF2": 0.0, "RPBE": 0.0, "ωB97M-V": 0.0}, "agreement": "The slab's 4 methods with dispersion span 0.00 eV."}], "states": {"about": "All of these are r²SCAN+rVV10's, unless a key names another method. An atom's number is its place in the cell, and a bonded neighbour is any atom within about 1.3 times the sum of the covalent radii, which at a saddle can be a mere contact. Bader's charges are left out where their basins were doubtful, and on a slab with covalent bonds between like atoms, where their signs can mislead. Löwdin's are on another scale, and are too positive by the electrons that their orbitals miss, as their mean shows. A slab's gap and edges are those of the whole thin slab at its k-points, surface states and underside included, so they aren't the material's own. Those points omit Γ, so they can overstate even the slab's gap, and serve only to compare states. The dipole is the whole cell's, and is positive where its positive end is on top.", "each": [{"state": "Ge in the top atomic layer", "formula": "GeSi₂₂₃H₄₈", "forms_relaxed_by_dft": 1, "bonded_neighbours_Å": {"Ge11": "H271 1.53, Si23 2.38, Si27 2.38, Si12 2.44"}, "loewdin_charges_e": {"Ge11": 0.03, "mean of all atoms": 0.04}, "gap_eV": {"r²SCAN+rVV10": 1.28, "HSE06-D3(BJ)": 1.71}, "band_edges_from_the_vacuum_eV": {"r²SCAN+rVV10": {"highest_filled": -4.98, "lowest_empty": -3.7}, "HSE06-D3(BJ)": {"highest_filled": -5.21, "lowest_empty": -3.51}}, "dipole_e_Å": 0.24, "positions_Å": "Ge11 8.26 7.57 24.75; Si12 10.70 7.57 24.72; Si23 7.67 5.66 23.47; Si27 7.67 9.49 23.47; H271 7.68 7.57 26.17"}, {"state": "Ge in the second atomic layer", "formula": "GeSi₂₂₃H₄₈", "forms_relaxed_by_dft": 1, "bonded_neighbours_Å": {"Ge23": "Si11 2.38, Si7 2.38, Si39 2.38, Si38 2.39"}, "loewdin_charges_e": {"Ge23": -0.1, "mean of all atoms": 0.04}, "gap_eV": {"r²SCAN+rVV10": 1.28, "HSE06-D3(BJ)": 1.71}, "band_edges_from_the_vacuum_eV": {"r²SCAN+rVV10": {"highest_filled": -4.98, "lowest_empty": -3.7}, "HSE06-D3(BJ)": {"highest_filled": -5.22, "lowest_empty": -3.51}}, "dipole_e_Å": 0.24, "positions_Å": "Si7 8.28 3.75 24.74; Si11 8.28 7.60 24.74; Ge23 7.66 5.68 23.50; Si38 5.65 5.68 22.21; Si39 9.48 5.68 21.96"}, {"state": "Ge in the third atomic layer (between the dimer rows)", "formula": "GeSi₂₂₃H₄₈", "forms_relaxed_by_dft": 1, "bonded_neighbours_Å": {"Ge38": "Si22 2.39, Si23 2.39, Si58 2.40, Si54 2.40"}, "loewdin_charges_e": {"Ge38": -0.07, "mean of all atoms": 0.04}, "gap_eV": {"r²SCAN+rVV10": 1.28, "HSE06-D3(BJ)": 1.71}, "band_edges_from_the_vacuum_eV": {"r²SCAN+rVV10": {"highest_filled": -4.98, "lowest_empty": -3.71}, "HSE06-D3(BJ)": {"highest_filled": -5.22, "lowest_empty": -3.51}}, "dipole_e_Å": 0.24, "positions_Å": "Si22 3.65 5.68 23.50; Si23 7.71 5.68 23.50; Ge38 5.68 5.68 22.23; Si54 5.68 3.76 20.80; Si58 5.68 7.60 20.80"}, {"state": "Ge in the third atomic layer (under a dimer row)", "formula": "GeSi₂₂₃H₄₈", "forms_relaxed_by_dft": 1, "bonded_neighbours_Å": {"Ge39": "Si59 2.35, Si55 2.35, Si24 2.38, Si23 2.38"}, "loewdin_charges_e": {"Ge39": -0.09, "mean of all atoms": 0.04}, "gap_eV": {"r²SCAN+rVV10": 1.28, "HSE06-D3(BJ)": 1.71}, "band_edges_from_the_vacuum_eV": {"r²SCAN+rVV10": {"highest_filled": -4.99, "lowest_empty": -3.71}, "HSE06-D3(BJ)": {"highest_filled": -5.22, "lowest_empty": -3.51}}, "dipole_e_Å": 0.23, "positions_Å": "Si23 7.65 5.68 23.51; Si24 11.28 5.68 23.51; Ge39 9.47 5.68 21.97; Si55 9.47 3.76 20.61; Si59 9.47 7.60 20.61"}, {"state": "Ge in the fourth atomic layer (between the dimer rows)", "formula": "GeSi₂₂₃H₄₈", "forms_relaxed_by_dft": 1, "bonded_neighbours_Å": {"Ge58": "Si74 2.39, Si75 2.39, Si42 2.39, Si38 2.39"}, "loewdin_charges_e": {"Ge58": -0.07, "mean of all atoms": 0.04}, "gap_eV": {"r²SCAN+rVV10": 1.28, "HSE06-D3(BJ)": 1.71}, "band_edges_from_the_vacuum_eV": {"r²SCAN+rVV10": {"highest_filled": -4.98, "lowest_empty": -3.71}, "HSE06-D3(BJ)": {"highest_filled": -5.22, "lowest_empty": -3.51}}, "dipole_e_Å": 0.24, "positions_Å": "Si38 5.68 5.65 22.25; Si42 5.68 9.49 22.25; Ge58 5.68 7.57 20.82; Si74 3.81 7.57 19.33; Si75 7.55 7.57 19.33"}, {"state": "Ge in the fourth atomic layer (under a dimer row)", "formula": "GeSi₂₂₃H₄₈", "forms_relaxed_by_dft": 1, "bonded_neighbours_Å": {"Ge59": "Si43 2.35, Si39 2.35, Si75 2.36, Si76 2.36"}, "loewdin_charges_e": {"Ge59": -0.09, "mean of all atoms": 0.04}, "gap_eV": {"r²SCAN+rVV10": 1.28, "HSE06-D3(BJ)": 1.71}, "band_edges_from_the_vacuum_eV": {"r²SCAN+rVV10": {"highest_filled": -4.99, "lowest_empty": -3.71}, "HSE06-D3(BJ)": {"highest_filled": -5.22, "lowest_empty": -3.51}}, "dipole_e_Å": 0.24, "positions_Å": "Si39 9.47 5.65 21.99; Si43 9.46 9.49 21.99; Ge59 9.47 7.57 20.63; Si75 7.50 7.57 19.33; Si76 11.43 7.57 19.33"}, {"state": "Ge in the sixth atomic layer", "formula": "GeSi₂₂₃H₄₈", "forms_relaxed_by_dft": 1, "bonded_neighbours_Å": {"Ge87": "Si102 2.37, Si75 2.37, Si71 2.37, Si103 2.38"}, "loewdin_charges_e": {"Ge87": -0.08, "mean of all atoms": 0.04}, "gap_eV": {"r²SCAN+rVV10": 1.28, "HSE06-D3(BJ)": 1.71}, "band_edges_from_the_vacuum_eV": {"r²SCAN+rVV10": {"highest_filled": -4.98, "lowest_empty": -3.7}, "HSE06-D3(BJ)": {"highest_filled": -5.22, "lowest_empty": -3.51}}, "dipole_e_Å": 0.24, "positions_Å": "Si71 7.53 3.76 19.37; Si75 7.53 7.60 19.37; Ge87 7.54 5.68 17.97; Si102 5.65 5.68 16.55; Si103 9.49 5.68 16.61"}, {"state": "Ge in the ninth atomic layer", "formula": "GeSi₂₂₃H₄₈", "forms_relaxed_by_dft": 1, "bonded_neighbours_Å": {"Ge139": "Si122 2.37, Si151 2.37, Si155 2.37, Si123 2.38"}, "loewdin_charges_e": {"Ge139": -0.08, "mean of all atoms": 0.04}, "gap_eV": {"r²SCAN+rVV10": 1.27, "HSE06-D3(BJ)": 1.7}, "band_edges_from_the_vacuum_eV": {"r²SCAN+rVV10": {"highest_filled": -4.98, "lowest_empty": -3.71}, "HSE06-D3(BJ)": {"highest_filled": -5.21, "lowest_empty": -3.51}}, "dipole_e_Å": 0.24, "positions_Å": "Si122 5.65 7.57 15.22; Si123 9.49 7.57 15.27; Ge139 7.58 7.57 13.85; Si151 7.58 5.65 12.46; Si155 7.58 9.49 12.46"}]}, "run_times": ["r²SCAN+rVV10 relaxation in our DFT code, with the learned potential PET-MAD choosing the steps, 8 runs (272 atoms): 102 to 585 s each on 16 vCPUs (AMD EPYC, Intel Xeon).", "r²SCAN+rVV10 single point in our DFT code, with a search for lower electronic states, 8 runs (272 atoms): 215 to 676 s each on 16 vCPUs (AMD EPYC, Intel Xeon).", "rev-vdW-DF2 single point in our DFT code, with a search for lower electronic states, 8 runs (272 atoms): 130 to 861 s each on 16 vCPUs (AMD EPYC, Intel Xeon).", "RPBE single point in our DFT code, with a search for lower electronic states, 8 runs (272 atoms): 126 to 734 s each on 16 vCPUs (AMD EPYC, Intel Xeon).", "a run of our DFT code that needed more memory, 16 runs (272 atoms): 372 to 3,253 s each on 16 vCPUs (AMD EPYC, Intel Xeon).", "HSE06-D3(BJ) single point in our DFT code, with a search for lower electronic states, 8 runs (272 atoms): 34 to 42 s each on one H100.", "ωB97M-V single point in our DFT code, with a search for lower electronic states, 6 runs (272 atoms): 142 to 156 s each on one H100.", "ωB97M-V single point in our DFT code, with a search for lower electronic states, 2 runs (272 atoms): 8,425 to 8,557 s each on 32 vCPUs (Intel Xeon)."]}